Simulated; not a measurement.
{"defect": "a vacancy of Ga", "place": "8.1 Å into the In₀.₅Ga₀.₅As from interface 1, the (001) interface of In₀.₅Ga₀.₅As under In₀.₅Al₀.₅As", "stack": "In₀.₅Al₀.₅As on In₀.₅Ga₀.₅As(001)", "series": ["the Ga vacancy in a stack of In₀.₅Al₀.₅As on In₀.₅Ga₀.₅As(001), by its depth at interface 1, the (001) interface of In₀.₅Ga₀.₅As under In₀.₅Al₀.₅As"], "model": "The clean cell has 192 atoms and is 11.8 × 11.8 Å in the plane. It repeats 19 Å of In₀.₅Ga₀.₅As and 16 Å of In₀.₅Al₀.₅As, with no vacuum. The cell is a coherent (001) superlattice of 19 Å of In₀.₅Ga₀.₅As and 16 Å of In₀.₅Al₀.₅As, with InP's r²SCAN lattice constant in the plane (a = 5.907 Å). The In₀.₅Ga₀.₅As is stretched by 0.3%. The In₀.₅Al₀.₅As is stretched by 0.3%. An alloy is ordered, so that each site's four neighbours have their sublattice's mean composition, and its band edges differ somewhat from a random one's. It was built from the ideal lattices, and r²SCAN relaxed its atoms and its period.", "method": "Plane-wave PAW DFT in our DFT code, with waves that fade out about a cutoff of 510 eV and end at 561, the one k-point (¼, ¼, ¼) and 0.01 eV of Gaussian smearing. The meta-GGA r²SCAN and the screened hybrid HSE06 each relaxed all the atoms, at a fixed lattice. The learned potential PET-MAD, which knows no charge, relaxed 70 starts near this site and proposed 32 forms. Rough neutral single points, and then the relaxed states' orbitals, suggested which charges could be stable with the Fermi level between about -0.2 and 1.2 eV on HSE06's scale below. No charge past ±4 was tried, nor past ±2 in a cell that differs from the clean one only by an O atom or an added H. r²SCAN relaxed the likeliest forms, and some that were built by rule, with the charge +3, +2, +1, 0, −1, −2 or −3. In each charge that it held, it also relaxed any new form among the lowest two that another learned potential found from those forms and 32 or more distortions. That search had two rounds, whose starts and forms are counted together, repeats included. The second had more and other distortions, and handed up to twice as many forms to r²SCAN. HSE06 relaxed the lowest of them and further starts, with the charge +1, 0, −1, −2 or −3. Each charge's lowest state was then solved again, in every functional, with a free spin and a search for lower electronic states. A charge counts only if it stays at the defect. Its periodic images are removed by this study's own solution of Komsa and Pasquarello's model, with a Gaussian charge and a fitted dipole between layers of calculated permittivity, lined up at the far atoms. As a check, HSE06 relaxed each state again in a cell of twice the area, without that search. A layer's band edges are calculated apart, in the same functional on a k-mesh, and lined up by the potential at its inner atoms. They are the bulk material's, and lack a thin layer's confinement, though a monolayer's are those of the lone sheet. A crystal's have r²SCAN's shift from spin–orbit coupling, which nothing else has, and a glass's lie in the tails of its bands. No energy has vibrations or temperature.", "known_errors": "Against 10 measured levels of dangling bonds at Si and SiC under SiO₂, HSE06 was 0.58 eV off on average (28% of the gap). That failed our check, as it did no better between like cases than predicting no change. On Si its +1/0 levels were on average 0.31 eV too low (28%), and its 0/−1 levels 0.13 eV too high (12%). On SiC those of a C adatom over a second-layer C, which may not be the measured centre, were 2.01 eV too high (62%). Against 46 measured levels of main-group defects in bulk crystals, placed in the middle of such stacks' channels, HSE06 gave a value for 43, and was 0.13 eV off on average (7% of the gap). That missed our marks, but beat predicting no change between like cases. Against 24 measured levels of transition metals placed likewise, HSE06 was 0.18 eV off on average (13% of the gap). That passed our check. Against 7 measured valence offsets of heterojunctions, HSE06 was 0.12 eV off on average (23% of their size). That missed our marks, but beat predicting no change between like cases. HSE06's isotropic hyperfine couplings were a median of 22% from 9 measured ones. That missed our marks, but beat predicting no change between like cases. This stack's HSE06 barrier for holes from In₀.₅Ga₀.₅As into In₀.₅Al₀.₅As, as a mean over its interfaces, is 0.00 eV (1%) over the median of 2 laboratories' measurements. A 4×4 k-mesh moved r²SCAN's formation energies of seven defects by up to 0.03 eV (about 1%) in a stack on Si that is 12 Å wide, and a Si vacancy's by 0.18 eV (about 5%) in one of 11 Å. The search for forms had one round unless the method says two, and it can miss a lower one, above all in a glass. After one round, a harder search put some charge over 0.1 eV lower in r²SCAN in 18 of 70 random defects, by 0.55 eV on average (19% of those formation energies) and up to 1.3. After two, a third round did so in 8 of 50 others, by 0.47 eV on average (23% of those formation energies) and up to 1.0. A state with fewer than two unpaired electrons had our DFT code's light search for lower electronic states, and its standard one lowered none of 180 such states. In 139 defects, VASP's r²SCAN levels on the same structures differed by 0.02 eV on average (0.8% of the first layer's HSE06 gap).", "notes": ["In HSE06's charge +1 and 0 a neighbouring As has moved into the vacant site and left its own, which makes another defect. So a level between such a charge and another joins two different defects.", "A cell of twice the area moves HSE06's energy of charge +1 by +0.17 eV, so the values aren't converged to better than that.", "HSE06's charge −1 has opposed spins, and is a broken-symmetry state.", "At a level outside the gap of In₀.₅Ga₀.₅As, one of the two charges would in time give its carrier to those bands. It stays at the defect here, since this thin cell's gap is wider or its own atoms hold it."], "conventions": "Edges, levels and orbitals count from each functional's own valence edge of In₀.₅Ga₀.₅As, where that layer comes nearest to the defect. A formation energy has the Fermi level there, and exchanges atoms with α-Ga. A solid element has its r²SCAN structure, a dense k-mesh, and no spin unless it's Cr, Mn, Fe, Co or Ni. A hybrid's energy for a metal is a doubtful zero, as the program often warned there of an unstable state, and its search lowered Co and Ni by 0.1 to 0.3 eV an atom. Atoms keep their numbers in the clean stack. The near atoms' places count from the defect's centre, with z across the layers. Each is at its periodic image nearest that, so a bond may cross the cell's edge. An IAO charge is an atom's charge in our DFT code's intrinsic atomic orbitals. A distortion includes any shift of whole layers against each other, which so small a cell can exaggerate.", "the_site_in_the_clean_stack_in_HSE06": {"atoms": [{"atom": "Ga61", "bonds_angstrom": ["As 2.488", "As 2.488", "As 2.489", "As 2.489"], "bond_angles_degrees": [107.2, 107.2, 107.3, 108.2, 113.5, 113.5], "iao_charge": 0.11}], "distances_between_its_neighbours_angstrom": [4.01, 4.01, 4.01, 4.03, 4.16, 4.16]}, "band_edges_eV": {"HSE06": {"In₀.₅Ga₀.₅As": {"valence": 0.0, "conduction": 0.51}, "In₀.₅Al₀.₅As": {"valence": -0.22, "conduction": 1.11}}, "HISS": {"In₀.₅Ga₀.₅As": {"valence": 0.0, "conduction": 0.83}, "In₀.₅Al₀.₅As": {"valence": -0.24, "conduction": 1.46}}, "TASK": {"In₀.₅Ga₀.₅As": {"valence": 0.0, "conduction": 0.82}, "In₀.₅Al₀.₅As": {"valence": -0.26, "conduction": 1.62}}, "r²SCAN": {"In₀.₅Ga₀.₅As": {"valence": 0.0, "conduction": 0.19}, "In₀.₅Al₀.₅As": {"valence": -0.22, "conduction": 0.85}}, "G₀W₀ from HSE06, in the bulk crystal, on HSE06's scale, with no like correction to the defect's levels": {"known_error": "G₀W₀'s edges aren't shown to be better than the hybrids'. It has no vertex terms or vibrations, its gap of Si is 1.41 eV, or 26% over the 1.12 measured at room temperature, and a start from r²SCAN made seven crystals' gaps 6 to 15% narrower.", "In₀.₅Ga₀.₅As": {"valence": -0.54, "conduction": 0.13}, "In₀.₅Al₀.₅As": {"valence": -0.81, "conduction": 0.78}}}, "lowest held charges as the Fermi level rises through the gap of In₀.₅Ga₀.₅As": {"HSE06": ["+1"], "HISS": ["+1", "−3"], "TASK": ["+1", "−2", "−3"], "r²SCAN": ["+1"]}, "charge_transition_levels": [{"charges": "+1/0", "eV": {"HSE06": 0.93, "HISS": 1.13, "TASK": 0.83, "r²SCAN": 0.66}, "against In₀.₅Ga₀.₅As": {"over the conduction edge": ["HSE06", "HISS", "TASK", "r²SCAN"]}, "in_HSE06": {"both_charges_can_be_the_lowest": false, "mass_weighted_distortion_angstrom_root_u": 5.6, "from the edges of In₀.₅Ga₀.₅As, eV": {"over_valence": 0.93, "under_conduction": -0.41}, "from the edges of In₀.₅Al₀.₅As, eV": {"over_valence": 1.15, "under_conduction": 0.18}, "at the fixed atoms of charge +1": {"vertical_level_eV": 1.24, "relaxation_energy_eV": 0.31}, "at the fixed atoms of charge 0": {"vertical_level_eV": 0.54, "relaxation_energy_eV": 0.38}, "eV in a cell of twice the area": 0.84}}, {"charges": "+1/−3", "eV": {"HSE06": 0.58, "HISS": 0.73, "TASK": 0.44, "r²SCAN": 0.33}, "against In₀.₅Ga₀.₅As": {"over the conduction edge": ["HSE06", "r²SCAN"], "in the gap": ["HISS", "TASK"]}, "in_HSE06": {"both_charges_can_be_the_lowest": true, "mass_weighted_distortion_angstrom_root_u": 23.4, "note": "The two charges differ in their bonds, so the distortion and any relaxation energy include that rebonding, which may have a barrier.", "from the edges of In₀.₅Ga₀.₅As, eV": {"over_valence": 0.58, "under_conduction": -0.06}, "from the edges of In₀.₅Al₀.₅As, eV": {"over_valence": 0.8, "under_conduction": 0.54}, "eV in a cell of twice the area": 0.53}}, {"charges": "0/−1", "eV": {"HSE06": 0.62, "HISS": 0.65, "TASK": 0.25, "r²SCAN": 0.23}, "against In₀.₅Ga₀.₅As": {"over the conduction edge": ["HSE06", "r²SCAN"], "in the gap": ["HISS", "TASK"]}, "in_HSE06": {"both_charges_can_be_the_lowest": false, "mass_weighted_distortion_angstrom_root_u": 21.8, "note": "The two charges differ in their bonds, so the distortion and any relaxation energy include that rebonding, which may have a barrier.", "from the edges of In₀.₅Ga₀.₅As, eV": {"over_valence": 0.62, "under_conduction": -0.1}, "from the edges of In₀.₅Al₀.₅As, eV": {"over_valence": 0.84, "under_conduction": 0.49}, "eV in a cell of twice the area": 0.66}}, {"charges": "−1/−2", "eV": {"HSE06": 0.21, "HISS": 0.43, "TASK": 0.16, "r²SCAN": 0.05}, "against In₀.₅Ga₀.₅As": {"in the gap": ["HSE06", "HISS", "TASK", "r²SCAN"]}, "in_HSE06": {"both_charges_can_be_the_lowest": false, "from the edges of In₀.₅Ga₀.₅As, eV": {"over_valence": 0.21, "under_conduction": 0.3}, "from the edges of In₀.₅Al₀.₅As, eV": {"over_valence": 0.43, "under_conduction": 0.9}, "at the fixed atoms of charge −1": {"vertical_level_eV": 0.33, "relaxation_energy_eV": 0.12}, "at the fixed atoms of charge −2": {"vertical_level_eV": 0.1, "relaxation_energy_eV": 0.11}, "eV in a cell of twice the area": 0.22}}, {"charges": "−2/−3", "eV": {"HSE06": 0.54, "HISS": 0.7, "TASK": 0.52, "r²SCAN": 0.39}, "against In₀.₅Ga₀.₅As": {"over the conduction edge": ["HSE06", "r²SCAN"], "in the gap": ["HISS", "TASK"]}, "in_HSE06": {"both_charges_can_be_the_lowest": false, "mass_weighted_distortion_angstrom_root_u": 2.6, "from the edges of In₀.₅Ga₀.₅As, eV": {"over_valence": 0.54, "under_conduction": -0.03}, "from the edges of In₀.₅Al₀.₅As, eV": {"over_valence": 0.76, "under_conduction": 0.57}, "at the fixed atoms of charge −2": {"vertical_level_eV": 0.68, "relaxation_energy_eV": 0.14}, "at the fixed atoms of charge −3": {"vertical_level_eV": 0.43, "relaxation_energy_eV": 0.12}, "eV in a cell of twice the area": 0.41}}], "U = E(q+1) + E(q−1) − 2E(q), in eV, by q": {"0": {"HSE06": -0.31, "HISS": -0.48, "TASK": -0.58, "r²SCAN": -0.43}, "−1": {"HSE06": -0.41, "HISS": -0.22, "TASK": -0.09, "r²SCAN": -0.18}, "−2": {"HSE06": 0.33, "HISS": 0.26, "TASK": 0.37, "r²SCAN": 0.34}}, "charge_states": [{"charge": "+1", "formation_energy_eV": {"HSE06": 2.59, "HISS": 2.94, "r²SCAN": 2.75}, "in_HSE06": {"net_spin_moment_mu_B": 0, "atoms": [{"atom": "As54", "bonds_angstrom": {"As66": 2.502, "Ga46": 2.531, "In43": 2.643, "In60": 2.66}, "bond_angles_degrees": [106.0, 107.4, 108.9, 109.5, 111.2, 113.7], "iao_charge": -0.1, "iao_charge_in_the_clean_stack": -0.17}, {"atom": "As49", "bonds_angstrom": {"As66": 2.479, "Ga45": 2.503, "In57": 2.66, "In41": 2.661}, "bond_angles_degrees": [102.4, 105.0, 105.7, 111.5, 112.3, 118.6], "iao_charge": -0.1, "iao_charge_in_the_clean_stack": -0.17}, {"atom": "As66", "bonds_angstrom": {"As49": 2.479, "As69": 2.492, "As54": 2.502}, "bond_angles_degrees": [104.7, 105.0, 106.1], "iao_charge": 0.13, "iao_charge_in_the_clean_stack": -0.17}, {"atom": "As69", "bonds_angstrom": {"As66": 2.492, "Ga77": 2.522, "In59": 2.633, "In75": 2.661}, "bond_angles_degrees": [107.0, 107.5, 107.8, 108.6, 110.9, 114.9], "iao_charge": -0.1, "iao_charge_in_the_clean_stack": -0.17}, {"atom": "In58", "bonds_angstrom": {"As72": 2.673, "As56": 2.684, "As50": 2.744, "In73": 3.012}, "bond_angles_degrees": [98.1, 99.1, 99.5, 100.6, 102.1, 148.8], "iao_charge": 0.11, "iao_charge_in_the_clean_stack": 0.24}, {"atom": "In73", "bonds_angstrom": {"As88": 2.662, "As71": 2.679, "As81": 2.738, "In58": 3.012}, "bond_angles_degrees": [97.9, 100.4, 100.7, 101.1, 101.7, 147.5], "iao_charge": 0.13, "iao_charge_in_the_clean_stack": 0.24}, {"atom": "Ga78", "bonds_angstrom": {"As82": 2.409, "As86": 2.42, "As70": 2.421}, "bond_angles_degrees": [117.9, 118.0, 118.0], "iao_charge": 0.21, "iao_charge_in_the_clean_stack": 0.11}], "distances_across_the_defect_angstrom": {"As49–As66": 2.48, "As66–As69": 2.49, "As54–As66": 2.5, "As49–As69": 3.94, "As54–As49": 3.95, "As54–As69": 3.99}, "new_bonds_angstrom": {"As49–As66": 2.48, "As54–As66": 2.5, "In58–In73": 3.01, "As66–As69": 2.49}, "broken_bonds_angstrom": {"In58–As66": 3.8, "As66–In73": 3.8, "As66–Ga78": 4.65}, "largest_move_of_a_host_atom_angstrom": {"within 5 Å": 2.43, "beyond": 0.22}, "localised_orbitals": [{"eV": 1.22, "spin": "both", "filling": 0.0, "share_on_the_near_atoms": 0.48, "largest_shares": {"As66": 0.13, "As54": 0.07, "As49": 0.05, "In60": 0.04}}], "included_correction_for_periodic_images_eV": 0.03, "near_atoms_angstrom": {"As66": [-0.11, 0.02, 0.03], "As54": [1.38, -1.33, -1.45], "As69": [1.4, 1.49, 1.37], "As49": [-1.3, 1.57, -1.5], "In58": [-2.86, -2.57, 0.45], "In73": [-2.88, -0.44, 2.58], "Ga46": [-0.04, -2.87, -2.86], "Ga77": [-0.06, 2.87, 2.9], "In60": [2.96, -2.87, 0.05], "In75": [2.95, -0.04, 2.88], "In41": [-2.95, 0.02, -2.89], "In57": [-2.97, 2.96, 0.03], "In43": [3.0, 0.12, -2.95], "In59": [2.98, 3.04, -0.05], "Ga45": [0.06, 3.07, -2.97], "As50": [-1.41, -4.18, -1.23], "As81": [-1.44, 1.24, 4.19], "Ga78": [0.22, -3.31, 3.26], "As86": [1.37, -1.5, 4.4], "As70": [1.39, -4.44, 1.46], "As56": [-4.48, -1.46, -1.38], "As71": [-4.49, 1.41, 1.48], "As72": [-4.52, -4.4, 1.47], "As88": [-4.53, -1.52, 4.37], "As82": [-1.44, -4.55, 4.49]}}, "change of HSE06's formation energy in a cell of twice the area, eV": 0.17, "higher_forms_without_the_electronic_search": {"r²SCAN": [{"eV_higher": 0.23, "net_spin_moment_mu_B": 0, "new_bonds_angstrom": {"In43–In60": 2.98, "As49–As54": 2.5, "As54–As66": 2.51, "As54–As69": 2.48}, "broken_bonds_angstrom": {"In43–As54": 3.81, "Ga46–As54": 4.7, "As54–In60": 3.83}}]}}, {"charge": "0", "formation_energy_eV": {"HSE06": 3.52, "HISS": 4.07, "r²SCAN": 3.41}, "in_HSE06": {"net_spin_moment_mu_B": 1, "atoms": [{"atom": "As54", "bonds_angstrom": {"As66": 2.503, "Ga46": 2.526, "In43": 2.639, "In60": 2.675}, "bond_angles_degrees": [107.0, 107.1, 108.5, 109.4, 111.1, 113.6], "iao_charge": -0.1, "iao_charge_in_the_clean_stack": -0.17}, {"atom": "As49", "bonds_angstrom": {"As66": 2.487, "Ga45": 2.5, "In41": 2.658, "In57": 2.666}, "bond_angles_degrees": [102.5, 104.8, 105.5, 111.3, 112.5, 118.8], "iao_charge": -0.11, "iao_charge_in_the_clean_stack": -0.17}, {"atom": "As66", "bonds_angstrom": {"As49": 2.487, "As69": 2.495, "As54": 2.503}, "bond_angles_degrees": [104.3, 105.0, 105.7], "iao_charge": 0.14, "iao_charge_in_the_clean_stack": -0.17}, {"atom": "As69", "bonds_angstrom": {"As66": 2.495, "Ga77": 2.524, "In59": 2.633, "In75": 2.672}, "bond_angles_degrees": [107.4, 107.5, 107.8, 108.4, 110.1, 115.5], "iao_charge": -0.11, "iao_charge_in_the_clean_stack": -0.17}, {"atom": "Ga78", "bonds_angstrom": {"As82": 2.493, "As86": 2.508, "As70": 2.527}, "bond_angles_degrees": [105.7, 107.1, 107.2], "iao_charge": -0.03, "iao_charge_in_the_clean_stack": 0.11}, {"atom": "In58", "bonds_angstrom": {"As72": 2.678, "As56": 2.702, "As50": 2.751, "In73": 2.98}, "bond_angles_degrees": [97.8, 98.5, 99.1, 101.8, 102.4, 148.6], "iao_charge": 0.12, "iao_charge_in_the_clean_stack": 0.24}, {"atom": "In73", "bonds_angstrom": {"As88": 2.664, "As71": 2.701, "As81": 2.742, "In58": 2.98}, "bond_angles_degrees": [97.2, 100.2, 100.6, 101.3, 101.3, 148.2], "iao_charge": 0.15, "iao_charge_in_the_clean_stack": 0.24}], "distances_across_the_defect_angstrom": {"As49–As66": 2.49, "As66–As69": 2.5, "As54–As66": 2.5, "As49–As69": 3.93, "As54–As49": 3.96, "As54–As69": 3.98}, "new_bonds_angstrom": {"As49–As66": 2.49, "As54–As66": 2.5, "In58–In73": 2.98, "As66–As69": 2.5}, "broken_bonds_angstrom": {"In58–As66": 3.77, "As66–In73": 3.77, "As66–Ga78": 4.14}, "largest_move_of_a_host_atom_angstrom": {"within 5 Å": 2.4, "beyond": 0.23}, "hirshfeld_spins": {"Ga78": 0.34, "As86": 0.07, "In58": 0.07, "As70": 0.07}, "hyperfine_couplings_MHz": [{"atom": "Ga78", "isotope": "Ga-69", "isotropic": 2050.3, "principal_values": [1984.1, 1984.8, 2182.1]}, {"atom": "In58", "isotope": "In-115", "isotropic": 779.9, "principal_values": [758.3, 772.5, 808.9]}, {"atom": "As86", "isotope": "As-75", "isotropic": 162.2, "principal_values": [141.3, 145.2, 200.1]}, {"atom": "As82", "isotope": "As-75", "isotropic": 126.9, "principal_values": [109.1, 113.4, 158.3]}], "localised_orbitals": [{"eV": 0.56, "spin": "up", "filling": 1.0, "share_on_the_near_atoms": 0.42, "largest_shares": {"Ga78": 0.26, "In58": 0.07, "As86": 0.07, "As70": 0.06}}, {"eV": 1.35, "spin": "up", "filling": 0.0, "share_on_the_near_atoms": 0.45, "largest_shares": {"As66": 0.13, "As54": 0.07, "As49": 0.04, "As69": 0.04}}, {"eV": 1.37, "spin": "down", "filling": 0.0, "share_on_the_near_atoms": 0.43, "largest_shares": {"As66": 0.11, "As54": 0.06, "As69": 0.04, "Ga78": 0.03}}], "included_correction_for_periodic_images_eV": -0.01, "near_atoms_angstrom": {"As66": [-0.12, 0.01, 0.05], "As54": [1.39, -1.35, -1.43], "As69": [1.4, 1.48, 1.37], "As49": [-1.3, 1.56, -1.49], "In58": [-2.85, -2.55, 0.46], "In73": [-2.86, -0.46, 2.59], "Ga46": [-0.05, -2.87, -2.85], "Ga77": [-0.06, 2.88, 2.9], "In41": [-2.96, 0.02, -2.87], "In75": [2.93, -0.06, 2.92], "In60": [2.94, -2.91, 0.08], "Ga78": [-0.15, -2.95, 2.94], "In43": [2.99, 0.12, -2.93], "In57": [-2.96, 2.96, 0.05], "In59": [2.98, 3.04, -0.04], "Ga45": [0.06, 3.07, -2.96], "As50": [-1.41, -4.18, -1.23], "As81": [-1.42, 1.24, 4.19], "As86": [1.35, -1.54, 4.39], "As70": [1.35, -4.41, 1.52], "As71": [-4.48, 1.4, 1.49], "As56": [-4.5, -1.47, -1.38], "As72": [-4.5, -4.4, 1.47], "As88": [-4.52, -1.54, 4.37], "As82": [-1.37, -4.51, 4.45]}}, "change of HSE06's formation energy in a cell of twice the area, eV": 0.08, "higher_forms_without_the_electronic_search": {"HSE06": [{"eV_higher": 0.11, "net_spin_moment_mu_B": 1, "new_bonds_angstrom": {"As49–As66": 2.46, "In58–In73": 3.04, "As66–As69": 2.46}, "broken_bonds_angstrom": {"In58–As66": 3.77, "As66–In73": 3.24, "As66–Ga78": 4.62}}], "r²SCAN": [{"eV_higher": 0.06, "net_spin_moment_mu_B": 1, "new_bonds_angstrom": {"In41–In57": 2.96, "As49–As54": 2.5, "As49–As66": 2.48, "As49–As69": 2.51}, "broken_bonds_angstrom": {"In41–As49": 3.83, "Ga45–As49": 4.2, "As49–In57": 3.75}}, {"eV_higher": 0.1, "net_spin_moment_mu_B": 1, "new_bonds_angstrom": {"As49–As66": 2.47, "In58–In73": 3.03, "As66–As69": 2.47}, "broken_bonds_angstrom": {"In58–As66": 3.76, "As66–In73": 3.21, "As66–Ga78": 4.6}}, {"eV_higher": 0.37, "net_spin_moment_mu_B": 1}]}}, {"charge": "−1", "formation_energy_eV": {"HSE06": 4.14, "HISS": 4.72, "r²SCAN": 3.64}, "in_HSE06": {"net_spin_moment_mu_B": 0, "atoms": [{"atom": "As54", "bonds_angstrom": {"Ga46": 2.462, "In60": 2.62, "In43": 2.622}, "bond_angles_degrees": [104.3, 110.5, 111.0], "iao_charge": -0.1, "iao_charge_in_the_clean_stack": -0.17}, {"atom": "As49", "bonds_angstrom": {"Ga45": 2.462, "In57": 2.62, "In41": 2.622}, "bond_angles_degrees": [104.3, 110.4, 111.0], "iao_charge": -0.1, "iao_charge_in_the_clean_stack": -0.17}, {"atom": "As66", "bonds_angstrom": {"Ga78": 2.461, "In58": 2.598, "In73": 2.63}, "bond_angles_degrees": [96.8, 101.4, 102.2], "iao_charge": -0.24, "iao_charge_in_the_clean_stack": -0.17}, {"atom": "As69", "bonds_angstrom": {"Ga77": 2.461, "In59": 2.598, "In75": 2.629}, "bond_angles_degrees": [96.8, 101.4, 102.2], "iao_charge": -0.24, "iao_charge_in_the_clean_stack": -0.17}], "distances_across_the_defect_angstrom": {"As66–As69": 3.54, "As54–As66": 3.69, "As49–As69": 3.69, "As49–As66": 3.98, "As54–As69": 3.99, "As54–As49": 4.03}, "largest_move_of_a_host_atom_angstrom": {"within 5 Å": 0.31, "beyond": 0.06}, "hirshfeld_spins": {"As54": 0.43, "As49": -0.43}, "localised_orbitals": [{"eV": 0.45, "spin": "up", "filling": 0.0, "share_on_the_near_atoms": 0.64, "largest_shares": {"As49": 0.38, "As69": 0.06}}, {"eV": 0.45, "spin": "down", "filling": 0.0, "share_on_the_near_atoms": 0.65, "largest_shares": {"As54": 0.38}}], "included_correction_for_periodic_images_eV": 0.02, "near_atoms_angstrom": {"As66": [-1.14, -1.35, 1.3], "As69": [1.14, 1.35, 1.3], "As49": [-1.31, 1.53, -1.45], "As54": [1.31, -1.53, -1.45], "In73": [-2.84, -0.08, 2.85], "In75": [2.84, 0.08, 2.85], "In43": [2.91, 0.01, -2.84], "In41": [-2.91, -0.01, -2.84], "In58": [-2.88, -2.9, 0.14], "In59": [2.88, 2.9, 0.14], "Ga78": [-0.07, -2.92, 2.87], "Ga77": [0.07, 2.92, 2.87], "In60": [2.93, -2.95, 0.05], "In57": [-2.93, 2.95, 0.05], "Ga45": [0.01, 2.99, -2.92], "Ga46": [-0.01, -2.99, -2.92], "As50": [-1.39, -4.42, -1.43]}}, "change of HSE06's formation energy in a cell of twice the area, eV": 0.12, "higher_forms_without_the_electronic_search": {"HSE06": [{"eV_higher": 0.11, "net_spin_moment_mu_B": 0}], "r²SCAN": [{"eV_higher": 0.01, "net_spin_moment_mu_B": 2}, {"eV_higher": 0.36, "net_spin_moment_mu_B": 0, "new_bonds_angstrom": {"As49–As69": 2.55, "In59–In75": 3.08, "As66–As69": 2.59}, "broken_bonds_angstrom": {"In59–As69": 3.38, "As69–In75": 3.42}}, {"eV_higher": 0.5, "net_spin_moment_mu_B": 0, "new_bonds_angstrom": {"As49–As69": 2.53, "As54–As69": 2.49, "In59–In75": 2.89, "In59–Ga77": 2.76, "As66–As69": 2.51}, "broken_bonds_angstrom": {"As51–In59": 3.13, "In59–As69": 3.5, "As69–In75": 3.83, "As69–Ga77": 4.13}}]}}, {"charge": "−2", "formation_energy_eV": {"HSE06": 4.35, "HISS": 5.15, "r²SCAN": 3.69}, "in_HSE06": {"net_spin_moment_mu_B": 1, "atoms": [{"atom": "As54", "bonds_angstrom": {"Ga46": 2.447, "In43": 2.599, "In60": 2.631}, "bond_angles_degrees": [101.0, 106.4, 107.5], "iao_charge": -0.17, "iao_charge_in_the_clean_stack": -0.17}, {"atom": "As49", "bonds_angstrom": {"Ga45": 2.447, "In41": 2.599, "In57": 2.631}, "bond_angles_degrees": [101.0, 106.4, 107.5], "iao_charge": -0.17, "iao_charge_in_the_clean_stack": -0.17}, {"atom": "As66", "bonds_angstrom": {"Ga78": 2.445, "In58": 2.601, "In73": 2.603}, "bond_angles_degrees": [97.1, 101.2, 102.5], "iao_charge": -0.24, "iao_charge_in_the_clean_stack": -0.17}, {"atom": "As69", "bonds_angstrom": {"Ga77": 2.445, "In59": 2.601, "In75": 2.603}, "bond_angles_degrees": [97.1, 101.2, 102.5], "iao_charge": -0.24, "iao_charge_in_the_clean_stack": -0.17}], "distances_across_the_defect_angstrom": {"As66–As69": 3.52, "As54–As66": 3.63, "As49–As69": 3.63, "As54–As49": 3.74, "As54–As69": 3.89, "As49–As66": 3.89}, "largest_move_of_a_host_atom_angstrom": {"within 5 Å": 0.29, "beyond": 0.05}, "hirshfeld_spins": {"As49": 0.26, "As54": 0.26, "As52": 0.06, "As55": 0.06}, "hyperfine_couplings_MHz": [{"atom": "As49", "isotope": "As-75", "isotropic": 318.3, "principal_values": [228.0, 230.8, 496.1]}, {"atom": "As54", "isotope": "As-75", "isotropic": 317.5, "principal_values": [227.9, 230.7, 494.0]}, {"atom": "In57", "isotope": "In-115", "isotropic": -66.3, "principal_values": [-85.1, -82.2, -31.7]}, {"atom": "In60", "isotope": "In-115", "isotropic": -65.7, "principal_values": [-84.5, -81.6, -31.0]}], "localised_orbitals": [{"eV": -0.01, "spin": "down", "filling": 1.0, "share_on_the_near_atoms": 0.41, "largest_shares": {"As66": 0.12, "As69": 0.11, "In58": 0.03, "In59": 0.03}}, {"eV": 0.04, "spin": "up", "filling": 1.0, "share_on_the_near_atoms": 0.34, "largest_shares": {"As69": 0.07, "As66": 0.06, "As49": 0.05, "As54": 0.04}}, {"eV": 0.09, "spin": "up", "filling": 1.0, "share_on_the_near_atoms": 0.37, "largest_shares": {"As54": 0.09, "As49": 0.09, "As52": 0.04, "As55": 0.04}}, {"eV": 0.14, "spin": "down", "filling": 1.0, "share_on_the_near_atoms": 0.47, "largest_shares": {"As49": 0.09, "As54": 0.09, "As69": 0.07, "As66": 0.07}}, {"eV": 0.65, "spin": "down", "filling": 0.0, "share_on_the_near_atoms": 0.63, "largest_shares": {"As49": 0.21, "As54": 0.21, "As52": 0.05, "As55": 0.05}}], "included_correction_for_periodic_images_eV": 0.11, "near_atoms_angstrom": {"As66": [-1.15, -1.33, 1.34], "As69": [1.15, 1.33, 1.34], "As54": [1.22, -1.41, -1.41], "As49": [-1.23, 1.42, -1.41], "In73": [-2.85, -0.09, 2.87], "In75": [2.85, 0.1, 2.87], "In58": [-2.86, -2.87, 0.13], "In59": [2.86, 2.87, 0.13], "In43": [2.9, -0.04, -2.85], "In41": [-2.9, 0.04, -2.85], "In60": [2.88, -2.89, 0.01], "In57": [-2.88, 2.89, 0.01], "Ga78": [-0.1, -2.91, 2.89], "Ga77": [0.1, 2.91, 2.89], "Ga46": [0.04, -2.94, -2.91], "Ga45": [-0.04, 2.94, -2.91], "As50": [-1.37, -4.4, -1.44]}}, "change of HSE06's formation energy in a cell of twice the area, eV": 0.13, "higher_forms_without_the_electronic_search": {"r²SCAN": [{"eV_higher": 1.55, "net_spin_moment_mu_B": 1, "new_bonds_angstrom": {"As49–As66": 2.49, "As54–As66": 2.63, "In58–In73": 2.87, "In58–Ga78": 2.76, "As66–As69": 2.49}, "broken_bonds_angstrom": {"As56–In58": 3.12, "In58–As66": 3.59, "As66–In73": 3.8, "As66–Ga78": 4.18}}]}}, {"charge": "−3", "formation_energy_eV": {"HSE06": 4.89, "HISS": 5.85, "r²SCAN": 4.08}, "in_HSE06": {"net_spin_moment_mu_B": 0, "atoms": [{"atom": "As54", "bonds_angstrom": {"Ga46": 2.43, "In60": 2.589, "In43": 2.589}, "bond_angles_degrees": [98.5, 103.8, 104.1], "iao_charge": -0.24, "iao_charge_in_the_clean_stack": -0.17}, {"atom": "As49", "bonds_angstrom": {"Ga45": 2.43, "In41": 2.589, "In57": 2.589}, "bond_angles_degrees": [98.5, 103.7, 104.1], "iao_charge": -0.24, "iao_charge_in_the_clean_stack": -0.17}, {"atom": "As66", "bonds_angstrom": {"Ga78": 2.441, "In73": 2.593, "In58": 2.604}, "bond_angles_degrees": [97.4, 101.4, 104.0], "iao_charge": -0.23, "iao_charge_in_the_clean_stack": -0.17}, {"atom": "As69", "bonds_angstrom": {"Ga77": 2.441, "In75": 2.592, "In59": 2.604}, "bond_angles_degrees": [97.4, 101.4, 104.0], "iao_charge": -0.23, "iao_charge_in_the_clean_stack": -0.17}], "distances_across_the_defect_angstrom": {"As66–As69": 3.53, "As54–As66": 3.57, "As49–As69": 3.57, "As54–As49": 3.68, "As49–As66": 3.83, "As54–As69": 3.84}, "largest_move_of_a_host_atom_angstrom": {"within 5 Å": 0.28, "beyond": 0.07}, "localised_orbitals": [{"eV": 0.16, "spin": "both", "filling": 1.0, "share_on_the_near_atoms": 0.47, "largest_shares": {"As66": 0.14, "As69": 0.13, "In58": 0.04, "In59": 0.04}}, {"eV": 0.28, "spin": "both", "filling": 1.0, "share_on_the_near_atoms": 0.44, "largest_shares": {"As69": 0.07, "As49": 0.07, "As66": 0.07, "As54": 0.07}}, {"eV": 0.47, "spin": "both", "filling": 1.0, "share_on_the_near_atoms": 0.55, "largest_shares": {"As54": 0.17, "As49": 0.16, "As52": 0.05, "As55": 0.05}}], "included_correction_for_periodic_images_eV": 0.25, "near_atoms_angstrom": {"As66": [-1.16, -1.33, 1.35], "As69": [1.16, 1.33, 1.35], "As49": [-1.19, 1.41, -1.33], "As54": [1.19, -1.41, -1.33], "In43": [2.87, -0.1, -2.81], "In41": [-2.87, 0.1, -2.81], "In73": [-2.87, -0.09, 2.85], "In75": [2.87, 0.09, 2.85], "In58": [-2.85, -2.87, 0.11], "In59": [2.85, 2.87, 0.12], "Ga78": [-0.08, -2.91, 2.87], "Ga77": [0.09, 2.91, 2.87], "In57": [-2.88, 2.9, -0.07], "In60": [2.88, -2.9, -0.07], "Ga45": [-0.11, 2.94, -2.88], "Ga46": [0.11, -2.94, -2.88], "As50": [-1.36, -4.4, -1.45]}}, "change of HSE06's formation energy in a cell of twice the area, eV": -0.01}], "charges_tried_and_not_held": {"r²SCAN": {"+3": "a hole lay in the stack's own filled states, wholly or in part", "+2": "a hole lay in the stack's own filled states, wholly or in part"}}, "agreement_of_the_functionals": {"formation_energies_of_one_sign": "5 of 5"}, "run_times": ["r²SCAN relaxation in our DFT code (192 atoms): 98 s on 16 vCPUs (AMD EPYC).", "search of the defect's forms with the learned potential PET-MAD, 2 runs (191 atoms): 122 to 209 s each on 16 vCPUs (AMD EPYC, Intel Xeon).", "r²SCAN single point with a search for lower states in our DFT code (192 atoms): 137 s on 32 vCPUs (AMD EPYC).", "r²SCAN rough single points on the proposed forms in our DFT code, 8 runs (191 atoms): 266 to 506 s each on 16 vCPUs (AMD EPYC 9755, Intel Xeon 6975P-C).", "r²SCAN relaxation in our DFT code, 53 runs (191 to 192 atoms): 13 to 42 s each on one H100.", "relaxations with a learned potential, and not DFT, 10 runs (191 atoms): 4 to 11 s each on one shared H100.", "r²SCAN single point with a search for lower states in our DFT code, 5 runs (191 atoms): 17 to 38 s each on one H100.", "HSE06 relaxation in our DFT code (192 atoms): 211 s on 32 vCPUs (AMD EPYC).", "HSE06 single point with a search for lower states in our DFT code (192 atoms): 59 s on one H200.", "HSE06 relaxation in our DFT code, 13 runs (191 to 384 atoms): 21 to 172 s each on one H100.", "HSE06 single point with a search for lower states in our DFT code, 11 runs (191 atoms): 60 to 145 s each on one H100.", "HISS single point with a search for lower states in our DFT code, 6 runs (191 to 192 atoms): 77 to 117 s each on one H100.", "TASK single point with a search for lower states in our DFT code, 5 runs (191 atoms): 17 to 31 s each on one H100.", "TASK single point with a search for lower states in our DFT code (192 atoms): 144 s on 32 vCPUs (AMD EPYC)."]}